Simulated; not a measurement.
{"formula": "TlInGeCl6", "space_group": "P312", "property": "orbital make-up of the electronic states", "method": {"name": "r²SCAN+rVV10, with Löwdin's projections of the states", "program": "our DFT code", "known_error": "In our tests on 61 crystals, our DFT code and VASP agreed within 0.05 eV on a centre and 1 point on a share nine times in ten, but another choice of orbitals often changes a share by 10 to 60% of itself, and typically moves a centre by 0.1 eV, or by 0.3 for an early metal's d and 0.7 for a metal's p."}, "notes": ["Our DFT code projects the states on free atoms' orbitals, made orthogonal by Löwdin's method, and our own script averages over energy, so counts and shares are approximate.", "A shell's centre is the mean energy of the middle 80% of its filled states, over all its element's atoms, and its marks are the means around their 10% and 90% points. Its count includes its share of the bonds, so a formally empty shell has one too.", "Energies are from the valence-band top, and states are counted down to −17 eV. A shell may have gaps between its marks, so its centre is a mean and needn't be a level. Weight in a distant band can pull a mark far out, and the centre too.", "The shares of the highest filled and the lowest empty state are means over any states that are degenerate with them. Those within 0.3 eV can differ, since a flatter band nearby can outweigh that state.", "The rest of the states lies in shells that aren't named, such as most elements' outer s, or in no orbital, as between the atoms.", "These states are calculated without spin–orbit coupling, which would split In 5p and Tl 6p.", "The remaining notes are on the crystal's structure and ground state.", "Without spin–orbit coupling, the gap in r²SCAN+rVV10 of a halide of Tl or Pb is typically about 10% too narrow.", "With spin–orbit coupling a gap in r²SCAN+rVV10 is usually too narrow, so it needn't be nearer the real one than the gap without."], "structure": {"cell": {"a": 6.761, "c": 6.748}, "sites": [["Tl", "1a", 0, 0, 0], ["In", "1d", "1/3", "2/3", 0.5], ["Ge", "1f", "2/3", "1/3", 0.5], ["Cl", "6l", 0.0154, 0.3793, 0.2806]], "relaxed_in": "r²SCAN+rVV10", "starting_structure": "a calculated one from the Alexandria database"}, "values": {"filled_shells": {"Tl 6s": {"electrons_per_atom": 2.0, "centre_eV": -3.24, "lower_mark_eV": -5.1, "upper_mark_eV": -0.9}, "Tl 6p": {"electrons_per_atom": 0.7, "centre_eV": null, "lower_mark_eV": null, "upper_mark_eV": -1.9}, "In 5s": {"electrons_per_atom": 0.8, "centre_eV": -7.12, "lower_mark_eV": -15.4, "upper_mark_eV": -5.2}, "In 5p": {"electrons_per_atom": 1.4, "centre_eV": null, "lower_mark_eV": null, "upper_mark_eV": -3.1}, "Ge 4s": {"electrons_per_atom": 2.0, "centre_eV": -5.56, "lower_mark_eV": -8.5, "upper_mark_eV": -0.2}, "Ge 4p": {"electrons_per_atom": 1.5, "centre_eV": null, "lower_mark_eV": null, "upper_mark_eV": -2.6}, "Cl 3p": {"electrons_per_atom": 5.4, "centre_eV": -2.54, "lower_mark_eV": -4.5, "upper_mark_eV": -1.4}}, "shares_within_0.3_eV_of_the_valence_band_top_percent": {"Cl 3p": 68, "Ge 4s": 27, "Tl 6s": 3, "Tl 6p": 1, "the rest": 1}, "shares_within_0.3_eV_of_the_conduction_band_bottom_percent": {"In 5s": 47, "Cl 3p": 31, "Tl 6p": 12, "Ge 4p": 1, "the rest": 10}, "shares_of_the_highest_filled_state_percent": {"Cl 3p": 64, "Ge 4s": 23, "Tl 6s": 11, "the rest": 2}, "shares_of_the_lowest_empty_state_percent": {"In 5s": 44, "Cl 3p": 28, "Tl 6p": 17, "the rest": 11}}, "ground_state": {"method": "r²SCAN+rVV10", "program": "our DFT code", "energy_above_hull_meV_per_atom": 52, "magnetic_order": "none"}, "notes_on_the_results": {"notes": ["Part of Tl 6p lies far down, among the s bands, which pull its lower mark down to −15.2 eV, and can pull its centre too, which comes out at −5.23 eV, so neither is given as a value.", "Part of In 5p lies far down, among the s bands, which pull its lower mark down to −15.0 eV, and can pull its centre too, which comes out at −8.19 eV, so neither is given as a value.", "Part of Ge 4p lies far down, among the s bands, which pull its lower mark down to −14.9 eV, and can pull its centre too, which comes out at −4.82 eV, so neither is given as a value."]}, "run_times": {"this_property": ["Our DFT code, r²SCAN+rVV10 single point with density of states (9 atoms, 100 k-points, 900-point k-mesh for the density of states): 25 s on 16 vCPUs (Intel Xeon)."]}}